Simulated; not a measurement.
{"subject": "A step of wet etching: the Ga–As bond of Ga(OH)₂(H₂O)–AsH₂, attacked in water by HF, with 3 further water molecules", "context": "The cluster is a free molecule that stands for one site of GaAs, with no lattice to hold it. A metal starts with at most four neighbours here, fewer than it has in many solids, and so may react far more easily than its film. Its levels include its uptake of water, which is taken to be fast, so they aren't like for like with a nonmetal's. It can take up only the case's own few waters, which it shares with any second metal, so it may still have too few. The etchant is met in dilute HF. Clusters and etchants are crossed systematically, so this needn't be a workable etch, and one step's rate isn't a film's etch rate.", "cluster_smiles": "[OH][Ga:1]([OH])(<-[OH2])[AsH2:2]", "etchant_smiles": "[FH:3]", "numbered_atoms": "1 is the centre, 2 leaves it, and 3 or an atom like it attacks. Protons on N, O, S and halogens are free to move, so the names are of the starting forms.", "total_charge": 0, "method": {"search": "A learned potential (OrbMol-v2), with a correction for the solvent that we fitted to DFT, searched at random for the complexes, intermediates and saddles, with protons passing directly or by way of the other molecules. It kept only paths on which the named etchant breaks the named bond, though a water may bind the centre too, and which leave the cluster's other bonds whole. So an attack by another of the molecules, on another bond or on a capping group may be faster. Most of that search ran on a quicker network that we taught to copy the potential, which then refined the lowest. A second search tried more of the waters on each metal, and other ways of sharing them and their protons, at the minima and saddles of the likelier paths, and a third did so again at those that then seemed to decide the barrier. DFT converged those that seemed clearly lower, and ωB97M-V chose among them. B3LYP-D4 binds each of a metal's ligands about 10 kJ/mol more weakly than ωB97M-V. That, and its liking for H₃O⁺, were then allowed for in choosing those forms, the paths and the side wells. All structures are closed shells, so no path by way of radicals, or of the solid's own electrons and holes, was searched.", "structures_and_vibrations": "B3LYP-D4 in PySCF, in a C-PCM continuum of water with SMD's radii (but at least 2 Å for metals), then converged the lowest candidates, followed each saddle downhill to both its ends by relaxations in short steps, and gave the vibrations, by differences of its forces. Its basis is def2-SVP on H to F, and def2-TZVP on heavier atoms without the main groups' f functions, with diffuse functions on N, chalcogens and halogens. Every structure, vibration and energy here is from DFT or beyond. ", "energies": "Final energies are single points by PySCF, in the def2-TZVPD basis with density fitting, in SMD's continuum of water at 25 °C, with SMD18's radii for Br and I and at least 2 Å for each metal. Elements past Kr have def2's scalar-relativistic core potentials, and there is no other relativity, no spin–orbit coupling and no counterpoise correction. The second continuum is C-PCM, with 1.2 times the van der Waals radii (1.32 Å for H, and at least 2.4 Å for metals) and no surface tensions. The values in a vacuum are on the same structures. There most ions with two or more negative charges don't bind their last electrons, which only the basis holds in. CCSD(T) is a composite estimate of its basis limit in a vacuum, with ωB97M-V's solvation energy added: Hartree–Fock in quadruple zeta, MP2's correlation extrapolated from triple and quadruple zeta (both by PySCF), and Psi4's DLPNO-CCSD(T) less its local MP2 in triple zeta, with its normal cut-offs, but for a tight one on pairs and looser ones on triples. The bases are jun-cc-pV(n+d)Z for H, B to F and Al to Cl, cc-pwCVnZ for the d block, and aug-cc-pwCVnZ less its highest diffuse shell for the heavier p block, with core potentials from Cu on. The d block's outer cores and the heavier p block's d shells are correlated, and other cores are frozen. On 14 small reactions of ours, the local approximation was 0.014 eV (0.6% of their mean size) from canonical CCSD(T) on average, and at most 0.04 eV (3%), and bound every complex a little too weakly.", "charges_and_bond_orders": "Charges, Wiberg's bond orders (both in intrinsic atomic orbitals) and frontier levels are ωB97M-V's in SMD. Atoms are numbered by their lines in that point's own structure, and angles are in degrees.", "free_energies": "A free energy adds to each method's energy the zero-point and thermal terms of a rigid rotor and harmonic oscillator, with Grimme's free-rotor entropy for soft modes, at 1 mol/L. Each state is the lowest arrangement that was found for it, with no symmetry number or entropy of conformers, so values are for one bond. Changes of conformer and of hydrogen bonds, the moves of protons away from an intermediate's centre or within the reactants' and products' complexes, and a metal's uptake of water are all taken to be fast.", "barriers_and_rates": "The barrier is the largest rise in free energy along the path, from the separate reactants, their complex, or any intermediate that is reached before that rise's top. B3LYP-D4, with estimated thermal terms, judges which minima off the path are so reached. But where such a minimum seemed deep enough to raise the barrier, and its way in lay within about 30 kJ/mol of that top, ωB97M-V at 25 °C settles it for all methods. Every method's barrier is along the path that is lowest by ωB97M-V, which needn't be its own lowest. Rates are Eyring's, with no tunnelling or recrossing. The continuum is that of pure water at 25 °C at every temperature, which is a rough stand-in for a hot or concentrated bath, and its own entropy is counted in the energy. Bringing molecules together costs a gas's entropy here, so a barrier from the separate reactants probably grows too fast with temperature, by roughly 15 kJ/mol in 100 K, and these rates give no reliable activation energy."}, "known_errors": "These calculations missed their check against measurements, in every method. On 31 measured rates of molecules in water, ωB97M-V's barriers are 13 kJ/mol (17%) off on average, which is over a hundredfold in rate. It orders 49 of 53 clearly different pairs of molecules' rates rightly, but its differences are about as far off as the measured ones are large. Against 19 etch rates of Si, Ge and their compounds, each taken as one site's barrier, it's 27 kJ/mol (30%) off, and orders only 16 of 21 clear pairs rightly, so it doesn't predict selectivities. Its 22 activation energies are 30 kJ/mol (51%) too low on average. No molecule tested an oxidation, fluoride's attack on Si, or any bond of Si or Ge but Si–O, and nothing tested HfO₂, ZrO₂, a low-k film or any III–V compound but AlN. For metals, ωB97M-V's barriers are 15 kJ/mol (29%) too low on average for eight exchanges on dissolved Al and Ga. Against nine etch rates of metals' oxides they are 44 (54%) too low, and order only 8 of 14 clear pairs rightly. In our own tests, three new searches in place of the one, with an earlier and less thorough way of following them up, moved 102 barriers by 4 kJ/mol (6%) on average, 13 of them by over 10, and by at most 26. Converging and vibrating the structures again in a triple-zeta basis on every atom moved 21 smaller cases' barriers by 1.2 kJ/mol (1.4%) on average, and by at most 4. The forces leave out the grid's response. Adding it, on a finer grid, moved 34 structures' free energies by 0.3 kJ/mol on average (0.4% of a typical barrier), and by at most 3.", "separate_reactants": {"about": "The zero of every level is the cluster alone at 1 mol/L, and the etchant together with its waters at 1 mol/L, each in the continuum. Its metal has taken up no more water there, so the other levels include any that it then binds.", "cluster": {"centre": "Ga2", "centre's_charge": 1.08, "centre's_neighbours": [{"atoms": "Ga2–As5", "group": "AsH₂, which leaves", "length_ang": 2.428, "bond_order": 0.95, "charge": -0.14}, {"atoms": "Ga2–O1", "group": "OH", "length_ang": 1.856, "bond_order": 0.68, "charge": -0.94, "hydrogen_bonds_accepted": 0, "angle_from_the_leaving_atom": 122}, {"atoms": "Ga2–O3", "group": "OH₂", "length_ang": 2.097, "bond_order": 0.33, "charge": -0.68, "hydrogen_bonds_accepted": 0, "angle_from_the_leaving_atom": 106}, {"atoms": "Ga2–O4", "group": "OH", "length_ang": 1.854, "bond_order": 0.68, "charge": -0.94, "hydrogen_bonds_accepted": 0, "angle_from_the_leaving_atom": 123}], "highest_filled_eV": -8.891, "lowest_empty_eV": 0.555}, "etchant_with_its_waters": {"molecules": "HF + 3 H₂O", "highest_filled_eV": -11.694}}, "mechanism": "binding first: the metal takes a new group, beside its waters or in place of one, and the bond breaks afterwards", "lowest_path_found": [{"point": "the reactants' complex", "molecules": "AsGaH₇O₃⁺ + F⁻ + 3 H₂O", "free_energy_at_25_C_kJ_per_mol": {"ωB97M-V": -6.1, "PBE0-D3(BJ)": -14.7, "r²SCAN-D4": -16.7, "LC-ωPBE-D3(BJ)": -9.5, "CCSD(T)": 3.1, "ωB97M-V in C-PCM": -6.6}, "energy_without_thermal_terms_by_ωB97M-V_kJ_per_mol": -69.5, "centre": "Ga2", "centre's_charge": 1.08, "centre's_neighbours": [{"atoms": "Ga2–As5", "group": "AsH₂, which leaves", "length_ang": 2.414, "bond_order": 1.0, "charge": -0.09}, {"atoms": "Ga2–O1", "group": "OH₂", "length_ang": 1.958, "bond_order": 0.47, "charge": -0.75, "hydrogen_bonds_accepted": 0, "angle_from_the_leaving_atom": 111}, {"atoms": "Ga2–O3", "group": "OH", "length_ang": 1.857, "bond_order": 0.67, "charge": -0.88, "hydrogen_bonds_accepted": 1, "angle_from_the_leaving_atom": 126}, {"atoms": "Ga2–O4", "group": "OH₂", "length_ang": 1.97, "bond_order": 0.45, "charge": -0.72, "hydrogen_bonds_accepted": 0, "angle_from_the_leaving_atom": 115}]}, {"point": "saddle 1", "what": "Between the two ends of its descents, Ga2–F6 forms.", "unstable_mode_per_cm": "129i", "that_mode_mostly_changes": ["Ga2–F6"], "free_energy_at_25_C_kJ_per_mol": {"ωB97M-V": 31.0, "PBE0-D3(BJ)": 31.5, "r²SCAN-D4": 22.5, "LC-ωPBE-D3(BJ)": 36.4, "CCSD(T)": 46.6, "ωB97M-V in C-PCM": 19.0}, "energy_without_thermal_terms_by_ωB97M-V_kJ_per_mol": -42.2, "centre": "Ga2", "centre's_charge": 1.06, "centre's_neighbours": [{"atoms": "Ga2–As5", "group": "AsH₂, which leaves", "length_ang": 2.419, "bond_order": 0.99, "charge": -0.1}, {"atoms": "Ga2–O1", "group": "OH₂", "length_ang": 1.988, "bond_order": 0.44, "charge": -0.7, "hydrogen_bonds_accepted": 0, "angle_from_the_leaving_atom": 119}, {"atoms": "Ga2–O3", "group": "OH₂", "length_ang": 2.002, "bond_order": 0.41, "charge": -0.71, "hydrogen_bonds_accepted": 0, "angle_from_the_leaving_atom": 124}, {"atoms": "Ga2–O4", "group": "OH", "length_ang": 1.904, "bond_order": 0.59, "charge": -0.91, "hydrogen_bonds_accepted": 1, "angle_from_the_leaving_atom": 115}, {"atoms": "Ga2–F6", "group": "F", "length_ang": 2.384, "bond_order": 0.2, "charge": -0.7, "hydrogen_bonds_accepted": 1, "angle_from_the_leaving_atom": 85}]}, {"point": "intermediate 1", "what": "an intermediate with the bond whole, and a new group other than water on the metal", "molecules": "AsGaH₅O₂F + 4 H₂O", "free_energy_at_25_C_kJ_per_mol": {"ωB97M-V": -27.2, "PBE0-D3(BJ)": -32.9, "r²SCAN-D4": -33.9, "LC-ωPBE-D3(BJ)": -27.6, "CCSD(T)": -21.5, "ωB97M-V in C-PCM": -38.5}, "energy_without_thermal_terms_by_ωB97M-V_kJ_per_mol": -91.7, "centre": "Ga2", "centre's_charge": 1.11, "centre's_neighbours": [{"atoms": "Ga2–As5", "group": "AsH₂, which leaves", "length_ang": 2.421, "bond_order": 0.98, "charge": -0.12}, {"atoms": "Ga2–O3", "group": "OH", "length_ang": 1.885, "bond_order": 0.59, "charge": -0.85, "hydrogen_bonds_accepted": 2, "angle_from_the_leaving_atom": 119}, {"atoms": "Ga2–O4", "group": "OH₂", "length_ang": 1.963, "bond_order": 0.45, "charge": -0.72, "hydrogen_bonds_accepted": 0, "angle_from_the_leaving_atom": 111}, {"atoms": "Ga2–F6", "group": "F", "length_ang": 1.845, "bond_order": 0.55, "charge": -0.65, "hydrogen_bonds_accepted": 0, "angle_from_the_leaving_atom": 120}]}, {"point": "saddle 2", "what": "Between the two ends of its descents, H19 moves from O8 to As5.", "unstable_mode_per_cm": "999i", "that_mode_mostly_changes": ["O8–H19", "As5–H19"], "free_energy_at_25_C_kJ_per_mol": {"ωB97M-V": 53.2, "PBE0-D3(BJ)": 37.9, "r²SCAN-D4": 33.6, "LC-ωPBE-D3(BJ)": 38.9, "CCSD(T)": 65.1, "ωB97M-V in C-PCM": 55.0}, "energy_without_thermal_terms_by_ωB97M-V_kJ_per_mol": -6.7, "centre": "Ga2", "centre's_charge": 1.19, "centre's_neighbours": [{"atoms": "Ga2–As5", "group": "AsH₃, which leaves", "length_ang": 2.435, "bond_order": 0.8, "charge": 0.13}, {"atoms": "Ga2–O1", "group": "OH", "length_ang": 1.867, "bond_order": 0.63, "charge": -0.9, "hydrogen_bonds_accepted": 1, "angle_from_the_leaving_atom": 114}, {"atoms": "Ga2–O3", "group": "OH", "length_ang": 1.869, "bond_order": 0.63, "charge": -0.9, "hydrogen_bonds_accepted": 1, "angle_from_the_leaving_atom": 107}, {"atoms": "Ga2–F6", "group": "F", "length_ang": 1.846, "bond_order": 0.55, "charge": -0.65, "hydrogen_bonds_accepted": 0, "angle_from_the_leaving_atom": 113}], "other_changing_bonds": [{"atoms": "As5–H19", "length_ang": 1.689, "bond_order": 0.64}, {"atoms": "O8–H19", "length_ang": 1.357, "bond_order": 0.3}]}, {"point": "intermediate 2", "what": "an intermediate with the bond whole, and a new group other than water on the metal", "molecules": "AsGaH₇O₃F + 3 H₂O", "free_energy_at_25_C_kJ_per_mol": {"ωB97M-V": -1.5, "PBE0-D3(BJ)": 2.4, "r²SCAN-D4": -8.0, "LC-ωPBE-D3(BJ)": -4.8, "CCSD(T)": 10.3, "ωB97M-V in C-PCM": -2.8}, "energy_without_thermal_terms_by_ωB97M-V_kJ_per_mol": -62.1, "centre": "Ga2", "centre's_charge": 1.28, "centre's_neighbours": [{"atoms": "Ga2–As5", "group": "AsH₃, which leaves", "length_ang": 2.828, "bond_order": 0.41, "charge": 0.28}, {"atoms": "Ga2–O1", "group": "OH", "length_ang": 1.857, "bond_order": 0.64, "charge": -0.89, "hydrogen_bonds_accepted": 1, "angle_from_the_leaving_atom": 90}, {"atoms": "Ga2–O3", "group": "OH", "length_ang": 1.855, "bond_order": 0.64, "charge": -0.88, "hydrogen_bonds_accepted": 1, "angle_from_the_leaving_atom": 91}, {"atoms": "Ga2–O4", "group": "OH₂", "length_ang": 2.032, "bond_order": 0.38, "charge": -0.71, "hydrogen_bonds_accepted": 0, "angle_from_the_leaving_atom": 175}, {"atoms": "Ga2–F6", "group": "F", "length_ang": 1.837, "bond_order": 0.54, "charge": -0.65, "hydrogen_bonds_accepted": 0, "angle_from_the_leaving_atom": 85}]}, {"point": "saddle 3", "what": "Between the two ends of its descents, Ga2–As5 breaks.", "unstable_mode_per_cm": "37i", "that_mode_mostly_changes": ["Ga2–As5"], "free_energy_at_25_C_kJ_per_mol": {"ωB97M-V": 1.7, "PBE0-D3(BJ)": 7.0, "r²SCAN-D4": -3.0, "LC-ωPBE-D3(BJ)": 0.2, "CCSD(T)": 12.4, "ωB97M-V in C-PCM": 0.7}, "energy_without_thermal_terms_by_ωB97M-V_kJ_per_mol": -61.2, "centre": "Ga2", "centre's_charge": 1.32, "centre's_neighbours": [{"atoms": "Ga2–As5", "group": "AsH₃, which leaves", "length_ang": 3.048, "bond_order": 0.29, "charge": 0.22}, {"atoms": "Ga2–O1", "group": "OH", "length_ang": 1.844, "bond_order": 0.66, "charge": -0.89, "hydrogen_bonds_accepted": 1, "angle_from_the_leaving_atom": 87}, {"atoms": "Ga2–O3", "group": "OH", "length_ang": 1.849, "bond_order": 0.65, "charge": -0.89, "hydrogen_bonds_accepted": 1, "angle_from_the_leaving_atom": 86}, {"atoms": "Ga2–O4", "group": "OH₂", "length_ang": 2.001, "bond_order": 0.4, "charge": -0.7, "hydrogen_bonds_accepted": 0, "angle_from_the_leaving_atom": 176}, {"atoms": "Ga2–F6", "group": "F", "length_ang": 1.826, "bond_order": 0.56, "charge": -0.64, "hydrogen_bonds_accepted": 0, "angle_from_the_leaving_atom": 83}]}, {"point": "the products' complex", "molecules": "GaH₄O₃F + AsH₃ + 3 H₂O", "free_energy_at_25_C_kJ_per_mol": {"ωB97M-V": -11.9, "PBE0-D3(BJ)": -9.6, "r²SCAN-D4": -17.1, "LC-ωPBE-D3(BJ)": -15.2, "CCSD(T)": -5.3, "ωB97M-V in C-PCM": -10.6}, "energy_without_thermal_terms_by_ωB97M-V_kJ_per_mol": -66.9, "centre": "Ga2", "centre's_charge": 1.44, "centre's_neighbours": [{"atoms": "Ga2–As5", "group": "AsH₃, which leaves", "length_ang": 4.163, "bond_order": 0, "charge": 0.13}, {"atoms": "Ga2–O1", "group": "OH₂", "length_ang": 1.938, "bond_order": 0.45, "charge": -0.71, "hydrogen_bonds_accepted": 0}, {"atoms": "Ga2–O3", "group": "OH", "length_ang": 1.837, "bond_order": 0.67, "charge": -0.89, "hydrogen_bonds_accepted": 1}, {"atoms": "Ga2–O4", "group": "OH", "length_ang": 1.836, "bond_order": 0.68, "charge": -0.89, "hydrogen_bonds_accepted": 1}, {"atoms": "Ga2–F6", "group": "F", "length_ang": 1.818, "bond_order": 0.58, "charge": -0.64, "hydrogen_bonds_accepted": 0}]}], "barrier": {"at_25_C_kJ_per_mol": {"ωB97M-V": 80.5, "PBE0-D3(BJ)": 70.8, "r²SCAN-D4": 67.6, "LC-ωPBE-D3(BJ)": 66.5, "CCSD(T)": 86.6, "ωB97M-V in C-PCM": 93.5}, "range_over_the_methods_kJ_per_mol": 27.0, "that_range_as_percent_of_ωB97M-V's_barrier": 34, "by_ωB97M-V_it_runs": "from intermediate 1 to saddle 2", "its_parts_by_ωB97M-V_kJ_per_mol": {"energy_in_a_vacuum": 111.1, "the_continuum": -26.1, "zero_point_energy": -10.5, "thermal_enthalpy": -3.7, "minus_T_times_entropy": 9.7}, "the_same_rise_by_the_structures'_B3LYP-D4_kJ_per_mol": 75.1}, "rates": [{"celsius": 25, "barrier_by_ωB97M-V_kJ_per_mol": 80.5, "log10_of_the_rate_per_second_with_1_mol_per_L_of_etchant": {"ωB97M-V": -1.3, "PBE0-D3(BJ)": 0.4, "r²SCAN-D4": 1.0, "LC-ωPBE-D3(BJ)": 1.1, "CCSD(T)": -2.4, "ωB97M-V in C-PCM": -3.6}}, {"celsius": 80, "barrier_by_ωB97M-V_kJ_per_mol": 81.8, "log10_of_the_rate_per_second_with_1_mol_per_L_of_etchant": {"ωB97M-V": 0.8, "PBE0-D3(BJ)": 2.2, "r²SCAN-D4": 2.7, "LC-ωPBE-D3(BJ)": 2.8, "CCSD(T)": -0.1, "ωB97M-V in C-PCM": -1.2}}], "net_reaction": {"about": "That bond's reaction with the neutral reagent, between separate molecules in the continuum with no explicit water, each at 1 mol/L but for water, which is pure. Against eight measured equilibria, ωB97M-V's net reactions are 28 kJ/mol (109%) too favourable for the four in which HF replaces a borate's OH, and 6 (47%) off on average for the rest. Against the NBS tables (Wagman et al., J. Phys. Chem. Ref. Data 11, Suppl. 2, 1982), ωB97M-V in SMD hydrates a lone HF 14 kJ/mol (43%) too weakly, and a water 4 kJ/mol (16%) too strongly, which by itself makes the side with HF too high.", "smiles": "F + [OH][Ga]([OH])(<-[OH2])[AsH2] >> [AsH3] + [OH][Ga]([OH])(<-[OH2])[F]", "free_energy_at_25_C_kJ_per_mol": {"ωB97M-V": -44.9, "PBE0-D3(BJ)": -34.4, "r²SCAN-D4": -46.0, "LC-ωPBE-D3(BJ)": -45.8, "CCSD(T)": -40.4, "ωB97M-V in C-PCM": -43.2}, "energy_without_thermal_terms_by_ωB97M-V_kJ_per_mol": -36.1}, "other_saddles_or_held_points": {"about": "These are the structures' own B3LYP-D4 energies, with no thermal terms, above the reactants' complex. None is on the paths above.", "list": [{"between": ["intermediate 2", "an intermediate with the bond whole, and no new group other than water on the metal"], "is_a_saddle": true, "energy_kJ_per_mol": 63.2, "changing_bonds_ang": ["Ga–F 2.66"]}, {"between": ["the products' complex", "an intermediate with the bond whole, and no new group other than water on the metal"], "is_a_saddle": true, "energy_kJ_per_mol": 68.5, "changing_bonds_ang": ["Ga–As 2.59", "Ga–F 2.44", "F–H 1.05", "O–H 1.33"]}, {"between": ["the reactants' complex", "an intermediate with the bond whole, and no new group other than water on the metal"], "is_a_saddle": true, "energy_kJ_per_mol": 72.9, "changing_bonds_ang": ["As–H 1.67", "F–H 1.30"]}]}, "starts_in_the_search": 9425, "series": ["Ga(OH)₂(H₂O) bound to an element of group V, in which what changes is the group that leaves", "M(OH)₂(H₂O)–AsH₂, in which what changes is the element M", "Ga(OH)₂(H₂O)–AsH₂ with each etchant"], "structures_ang": {"the separate cluster": ["O 1.204 1.830 0.206", "Ga 0.105 0.478 -0.433", "O -0.895 -0.061 1.330", "O -1.271 1.436 -1.225", "As 0.986 -1.588 -1.354", "H 2.050 1.479 0.519", "H -0.441 -0.756 1.840", "H -1.039 0.674 1.952", "H -1.886 0.853 -1.692", "H 1.527 -2.030 0.004", "H -0.340 -2.316 -1.146"], "the reactants' complex": ["O 1.392 -0.541 0.737", "Ga 0.054 -1.146 -0.557", "O 0.759 -0.591 -2.183", "O -1.270 0.288 -0.280", "As -0.717 -3.376 -0.043", "F 0.520 -0.284 2.925", "O -0.124 2.630 -0.545", "O 2.065 1.724 -1.860", "O -1.960 0.106 2.247", "H 1.820 0.289 0.467", "H 1.213 -1.310 -2.648", "H -1.619 0.246 0.667", "H -0.877 1.213 -0.401", "H -1.511 -2.865 1.157", "H -1.908 -3.236 -0.987", "H 1.006 -0.406 1.772", "H 0.716 2.395 -1.022", "H 1.676 0.819 -2.011", "H 2.841 1.580 -1.297", "H -0.586 3.253 -1.126", "H -1.040 -0.070 2.592", "H -2.451 -0.717 2.395"], "saddle 1": ["O -0.614 0.851 -1.058", "Ga -0.958 0.015 0.712", "O 0.486 -1.353 0.942", "O -0.020 1.444 1.551", "As -3.240 -0.291 1.456", "F -1.358 -1.922 -0.619", "O 2.770 -0.524 -0.055", "O 1.735 1.980 -0.312", "O -0.798 -1.003 -2.895", "H -0.652 0.238 -1.859", "H 1.389 -1.063 0.588", "H 0.150 1.267 2.487", "H 1.201 1.943 0.536", "H -2.929 -1.654 2.066", "H -3.009 0.439 2.777", "H 0.107 -2.006 0.305", "H 3.512 -0.564 0.568", "H 2.580 0.438 -0.179", "H 0.256 1.326 -1.064", "H 2.064 2.885 -0.411", "H -1.586 -0.922 -3.454", "H -1.086 -1.521 -2.080"], "intermediate 1": ["O -2.087 -0.786 -1.420", "Ga 0.879 1.157 -0.205", "O 0.587 -0.350 -1.298", "O -0.052 0.599 1.431", "As 0.084 3.314 -0.962", "F 2.604 0.964 0.419", "O 0.674 -1.765 2.290", "O 1.193 -2.716 -0.184", "O -2.622 0.463 0.924", "H -1.104 -0.632 -1.442", "H 0.944 -0.224 -2.191", "H -1.054 0.569 1.305", "H 0.234 -0.300 1.795", "H 1.095 4.073 -0.107", "H 1.011 3.291 -2.175", "H -2.430 -0.349 -2.213", "H 1.484 -1.731 2.822", "H 0.937 -2.195 1.432", "H 2.125 -2.918 -0.356", "H 1.020 -1.854 -0.654", "H -2.989 1.346 0.761", "H -2.535 0.043 0.028"], "saddle 2": ["O 1.257 1.945 0.937", "Ga 2.065 0.641 -0.127", "O 2.206 -0.901 0.918", "O -2.960 0.719 -0.264", "As 0.776 0.028 -2.099", "F 3.769 1.227 -0.526", "O -1.128 0.852 1.734", "O -1.641 -1.485 -1.078", "O -0.288 -1.807 1.244", "H 1.141 2.781 0.462", "H 2.628 -0.725 1.773", "H -2.302 0.885 0.464", "H -2.828 1.441 -0.898", "H 1.688 -0.674 -3.066", "H 0.471 1.287 -2.861", "H -0.901 -0.102 1.699", "H -0.290 1.305 1.453", "H -2.222 -0.707 -0.838", "H -0.606 -0.851 -1.684", "H -1.194 -1.726 -0.221", "H 0.675 -1.549 1.155", "H -0.315 -2.584 1.822"], "intermediate 2": ["O -0.693 -1.302 -0.789", "Ga -1.205 0.213 0.156", "O -0.108 1.143 1.327", "O -0.689 1.468 -1.357", "As -2.151 -1.404 2.274", "F -2.958 0.740 0.000", "O 1.736 -1.419 -1.924", "O 2.405 1.874 0.730", "O 1.842 1.318 -1.891", "H -0.892 -2.119 -0.309", "H -0.162 0.794 2.229", "H -1.195 1.319 -2.172", "H 0.298 1.435 -1.617", "H -3.196 -2.451 1.957", "H -1.221 -2.290 3.073", "H 0.824 -1.423 -1.520", "H 1.629 -1.818 -2.800", "H -2.866 -0.761 3.441", "H 1.491 1.582 1.000", "H 3.007 1.242 1.149", "H 2.183 1.524 -0.985", "H 1.922 0.335 -1.972"], "saddle 3": ["O -0.201 1.524 0.772", "Ga -1.190 0.397 -0.302", "O -0.688 -1.330 -0.731", "O -0.562 1.260 -1.994", "As -2.290 -0.796 2.278", "F -2.949 0.794 -0.592", "O 2.422 0.842 0.367", "O 1.909 -1.833 -0.134", "O 1.996 1.606 -2.176", "H -0.441 1.428 1.705", "H -1.203 -1.979 -0.229", "H -0.891 0.836 -2.804", "H 0.445 1.377 -2.109", "H -3.008 0.066 3.301", "H -3.350 -1.882 2.230", "H 1.505 1.125 0.610", "H 2.339 -0.136 0.262", "H -1.397 -1.504 3.281", "H 0.947 -1.688 -0.340", "H 1.916 -2.406 0.647", "H 2.277 1.322 -1.261", "H 2.415 0.976 -2.783"], "the products' complex": ["O -1.020 -0.664 -0.804", "Ga -1.286 1.151 -0.176", "O -0.224 1.293 1.316", "O -0.833 2.308 -1.527", "As -1.137 -2.337 2.091", "F -3.060 1.162 0.218", "O 1.952 -0.327 1.244", "O 1.565 1.596 -2.589", "O 1.437 -0.862 -1.398", "H -1.175 -1.312 -0.074", "H -0.007 2.213 1.531", "H -1.534 2.397 -2.191", "H 0.674 1.898 -2.270", "H -1.467 -1.448 3.280", "H -1.818 -3.568 2.670", "H 1.164 0.275 1.321", "H 1.706 -1.116 1.751", "H 0.243 -2.712 2.612", "H 1.493 1.568 -3.555", "H 1.585 -0.003 -1.873", "H 1.770 -0.708 -0.478", "H -0.029 -0.804 -1.099"]}, "run_times": ["search by a learned potential (OrbMol-v2) plus a model of solvation, 6 runs (11 to 22 atoms): 94 to 1,807 s each on 16 vCPUs (AMD EPYC).", "convergence of saddles, with the descents to their ends, by B3LYP-D4 in C-PCM water, in PySCF, 6 runs (22 atoms): 503 to 762 s each on 8 vCPUs (AMD EPYC, Intel Xeon).", "relaxation of the lowest candidates by B3LYP-D4 in C-PCM water, in PySCF, 6 runs (22 atoms): 131 to 593 s each on 8 vCPUs (AMD EPYC, Intel Xeon).", "vibrations by B3LYP-D4 in C-PCM water, in PySCF, 8 runs (22 atoms): 492 to 884 s each on 16 vCPUs (AMD EPYC, Intel Xeon).", "def2-TZVPD single points in PySCF, in four functionals in SMD water, and in ωB97M-V also in C-PCM and a vacuum, 17 runs (2 to 22 atoms): 11 to 797 s each on 4 vCPUs (AMD EPYC, Intel Xeon).", "relaxation of the lowest candidates by B3LYP-D4 in C-PCM water, in PySCF, 9 runs (2 to 11 atoms): 12 to 180 s each on 4 vCPUs (AMD EPYC, Intel Xeon).", "vibrations by B3LYP-D4 in C-PCM water, in PySCF, 6 runs (2 to 11 atoms): 7 to 272 s each on 4 vCPUs (AMD EPYC, Intel Xeon).", "search by a learned potential (OrbMol-v2) plus a model of solvation, 3 runs (2 to 9 atoms): 11 to 130 s each on 4 vCPUs (AMD EPYC)."]}